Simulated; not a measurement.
{"formula": "LiAsF6", "space_group": "R-3", "property": "infrared spectrum", "method": {"name": "r²SCAN, from the harmonic vibrations at Γ and the Born charges", "program": "dft", "known_error": "In our tests of r²SCAN on 200 measured infrared and Raman lines of 41 crystals, half of the frequencies were within 1.6% and nine in ten within 7%, soft ones worst, but no intensity was compared with a measurement."}, "notes": ["By symmetry, the optical modes are 3Ag + 3Eg, seen in Raman spectra alone; and 4Au + 4Eu, seen in infrared spectra alone.", "Only a few kinds of bond are examined in naming a mode's motion, so it may also stretch others.", "The lines are at their harmonic, transverse frequencies. Stability away from Γ wasn't calculated. Intensities are areas, averaged over directions and for a mole of the formula as it's written. A relative one has the largest as 100, and is null where symmetry forbids the line. Brackets give the direction of the field that is absorbed. Only the main shares of the kinetic energy are given.", "The remaining notes are on the crystal's structure and ground state.", "The gap of a halide in r²SCAN is typically 25 to 35% too narrow, by our tests."], "caution": "Some of these results are doubtful; see the notes after them.", "values": {"infrared_active_lines": 8, "strongest_line_cm-1": 676, "its_intensity_km_per_mol": 594, "total_intensity_km_per_mol": 2036, "highest_polar_longitudinal_frequency_cm-1": 753, "lines": [{"frequency_cm-1": 106, "symmetry": "Eg", "relative_intensity": null, "raman_active": true, "kinetic_energy": "F 100%", "motion": "turns AsF₆ groups"}, {"frequency_cm-1": 133, "symmetry": "Ag", "relative_intensity": null, "raman_active": true, "kinetic_energy": "F 100%", "motion": "turns AsF₆ groups"}, {"frequency_cm-1": 234, "symmetry": "Eu (⊥ c)", "relative_intensity": 9, "raman_active": false, "kinetic_energy": "F 92%", "motion": "bends AsF₆ groups"}, {"frequency_cm-1": 245, "symmetry": "Au (∥ c)", "relative_intensity": 22, "raman_active": false, "kinetic_energy": "F 66%, Li 33%", "motion": "bends AsF₆ groups"}, {"frequency_cm-1": 275, "symmetry": "Eu (⊥ c)", "relative_intensity": 93, "raman_active": false, "kinetic_energy": "Li 73%, F 23%"}, {"frequency_cm-1": 277, "symmetry": "Au (∥ c)", "relative_intensity": 44, "raman_active": false, "kinetic_energy": "F 54%, Li 42%", "motion": "bends AsF₆ groups"}, {"frequency_cm-1": 368, "symmetry": "Eg", "relative_intensity": null, "raman_active": true, "kinetic_energy": "F 100%", "motion": "bends AsF₆ groups"}, {"frequency_cm-1": 368, "symmetry": "Ag", "relative_intensity": null, "raman_active": true, "kinetic_energy": "F 100%", "motion": "bends AsF₆ groups"}, {"frequency_cm-1": 393, "symmetry": "Au (∥ c)", "relative_intensity": 0, "raman_active": false, "kinetic_energy": "F 50%, As 29%, Li 20%", "motion": "bends AsF₆ groups"}, {"frequency_cm-1": 394, "symmetry": "Eu (⊥ c)", "relative_intensity": 24, "raman_active": false, "kinetic_energy": "F 54%, As 31%, Li 16%", "motion": "bends AsF₆ groups"}, {"frequency_cm-1": 558, "symmetry": "Eg", "relative_intensity": null, "raman_active": true, "kinetic_energy": "F 100%", "motion": "stretches As–F antisymmetrically"}, {"frequency_cm-1": 676, "symmetry": "Eu (⊥ c)", "relative_intensity": 100, "raman_active": false, "kinetic_energy": "F 73%, As 26%", "motion": "stretches As–F antisymmetrically"}, {"frequency_cm-1": 680, "symmetry": "Au (∥ c)", "relative_intensity": 50, "raman_active": false, "kinetic_energy": "F 71%, As 28%", "motion": "stretches As–F antisymmetrically"}, {"frequency_cm-1": 684, "symmetry": "Ag", "relative_intensity": null, "raman_active": true, "kinetic_energy": "F 100%", "motion": "stretches As–F symmetrically"}]}, "structure": {"cell": {"a": 4.943, "c": 13.069}, "sites": [["Li", "3a", 0, 0, 0], ["As", "3b", 0, 0, 0.5], ["F", "18f", 0.0289, 0.4009, 0.2435]], "relaxed_in": "r²SCAN", "starting_structure": "a calculated one from the Materials Project"}, "ground_state": {"method": "r²SCAN", "program": "dft", "energy_above_hull_meV_per_atom": 0, "magnetic_order": "none"}, "notes_on_the_results": {"notes": ["The second strongest line, at 275 cm⁻¹, is 93% as strong as the strongest, so a small error could make them change places.", "The Born charges, as means over directions and each element's atoms, are 1.21 for Li, 3.95 for As and −0.86 for F. A line's dipole needn't follow from the mean Born charges, since their principal values run from −1.36 to −0.59 for F."]}, "run_times": {"this_property": ["r²SCAN DFPT Γ-point phonons, permittivity and Born charges with their ground state (8 atoms, 100 k-points, further k-points of its own for the field's response): 9 s on 16 vCPUs (AMD EPYC)."]}}